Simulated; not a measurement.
{"formula": "Al2HfO5", "space_group": "Cmcm", "property": "lattice thermal conductivity", "of": {"temperature_K": 300}, "method": {"name": "harmonic phonons by finite displacements in r²SCAN", "program": "Our DFT code for the forces and phonopy 4.13 for the interpolation, with our own scripts for the force constants and sums", "known_error": "In our tests of r²SCAN, 11 of 136 crystals with a measured structure had an imaginary mode, and in 7 crystals whose lowest mode was at 20i to 73i cm⁻¹, VASP's lay within 9 cm⁻¹ of it."}, "notes": ["Wavevectors q are in the reciprocal axes of the conventional cell.", "The values leave out spin–orbit coupling.", "The remaining notes are on the crystal's structure and ground state.", "The gap in r²SCAN is typically 20 to 30% too narrow, by our tests."], "values": {"conductivity_W_per_m_K": null}, "structure": {"cell": {"a": 3.634, "b": 9.515, "c": 10.216}, "sites": [["Al", "8f", 0, 0.1368, 0.0474], ["Hf", "4c", 0, 0.8119, 0.25], ["O", "4c", 0, 0.2224, 0.25], ["O", "8f", 0, 0.0403, 0.6127], ["O", "8f", 0, 0.3102, 0.5618]], "relaxed_in": "r²SCAN", "starting_structure": "a calculated one from the Materials Project"}, "ground_state": {"method": "r²SCAN", "program": "our DFT code", "energy_above_hull_meV_per_atom": 96, "magnetic_order": "none"}, "notes_on_the_results": {"notes": ["No conductivity was calculated, since the Boltzmann equation needs every phonon to be real.", "There are imaginary modes at 2 of the 6 wavevectors that were calculated. The lowest calculated mode is 113i cm⁻¹ at q = (1/2, 1/2, 0). It has 54% of its kinetic energy on O, 33% on Al and 12% on Hf, and moves the atoms mostly along c. O moves furthest. So the crystal would distort at 0 K, unless zero-point motion prevents it. Heat can make such a structure stable, which harmonic phonons can't show."]}, "run_times": {"this_property": ["Our DFT code, r²SCAN single point, 17 runs (16 atoms, 64 k-points): 19 to 25 s each on 4 vCPUs (AMD EPYC), summing to 5.9 min.", "Our DFT code, r²SCAN single point, 49 runs (32 atoms, 32 k-points): 12 to 22 s each on 16 vCPUs (AMD EPYC), summing to 13 min.", "Our DFT code, r²SCAN DFPT permittivity and Born charges with their ground state (16 atoms, 80 k-points, further k-points of its own for the field's response): 13 s on 16 vCPUs (AMD EPYC).", "phonopy, phonon spectrum and thermal properties from given force constants (16 atoms): 12 s on 4 vCPUs (Intel Xeon).", "phonopy, phonon density of states from given force constants (16 atoms): 6 s on 4 vCPUs (Intel Xeon).", "Together these used 3.9 vCPU-hours."]}}